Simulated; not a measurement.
{"formula": "HoAu3", "space_group": "Pmmn", "property": "relaxed structure and ground state", "method": {"name": "PBEsol", "program": "VASP 6.6.1", "in_general": "The crystal is relaxed with density functional theory in VASP, a plane-wave PAW code, using PBEsol, a GGA functional, with spin. DFT starts from a learned potential's guess (PET-MAD or PET-OMat) where that lies near the starting structure, and from the starting structure too where the guess goes far. A few collinear magnetic orders are tried wherever a moment survives, and the relaxation keeps the starting symmetry unless such an order lowers it. All this is at 0 K, for perfectly ordered crystals, without zero-point energy, spin–orbit coupling, a Hubbard U or long-range dispersion forces. VASP gives the energies, forces and stresses, and our own optimiser moves the atoms and the cell, with the stress corrected for the finite cutoff.", "caveats": ["Holding 4f in the core can leave false steps in formation energy against La and Lu, which keep it in the valence. We haven't measured them in PBEsol. A frozen 4f shell overstates the lanthanides' contraction. In our r²SCAN tests against measured cells, insulators' volumes were typically 2% too large with Pr or Nd and 1 to 2% too small with Dy to Tm, against 0.5% too large with Y, La or Lu.", "Our PAW files hold the 4f electrons of Ho in the core, as those of a trivalent ion, so its 4f moments and levels are left out unless a method treats that shell by name."]}, "notes": ["Ho is calculated as trivalent, with its 4f electrons held in the core, so their moment and levels are left out.", "Holding 4f in the core can leave false steps in formation energy against La and Lu, which keep it in the valence. We haven't measured them in PBEsol. A frozen 4f shell overstates the lanthanides' contraction. In our r²SCAN tests against measured cells, insulators' volumes were typically 2% too large with Pr or Nd and 1 to 2% too small with Dy to Tm, against 0.5% too large with Y, La or Lu."], "values": {"volume_Å3_per_atom": 18.88, "density_g_per_cm3": 16.62, "formation_energy_eV_per_atom": -0.746, "band_gap_eV": 0.0, "magnetic_order_without_4f_moments": "none"}, "structure": {"origin_choice": 2, "cell": {"a": 4.953, "b": 6.009, "c": 5.074}, "sites": [["Ho", "2a", 0.25, 0.25, 0.156], ["Au", "2b", 0.25, 0.75, 0.1662], ["Au", "4e", 0.25, -0.0059, 0.6612]], "relaxed_in": "PBEsol", "starting_structure": "a measured one from the Crystallography Open Database", "before_relaxation": {"space_group": "Pmmn", "origin_choice": 2, "cell": {"a": 4.966, "b": 6.06, "c": 5.086}, "sites": [["Ho", "2a", 0.25, 0.25, 0.155], ["Au", "2b", 0.25, 0.75, 0.155], ["Au", "4e", 0.25, 0, 0.655]]}}, "measured": ["Measured at an unlisted temperature: a = 4.966 Å, b = 6.060 Å and c = 5.086 Å (McMasters et al., Journal of the Less Common Metals, 1971; COD 1510499). The relaxed volume is 1.3% smaller. In the measured cell, the relaxed fractional coordinates put every atom within 0.06 Å of its measured place."], "notes_on_the_results": {"notes": ["Relaxed HoAu₃: space group Pmmn, 8 atoms in the primitive cell, 18.88 Å³ per atom, 16.62 g/cm³", "Neighbours: Ho has 12 Au at 2.94 to 3.02 Å [anticuboctahedron]. Au1 has 8 Au (2 at 2.91, 2 at 2.95 and 4 at 3.04 Å) and 4 Ho (2 at 2.97 and 2 at 3.01 Å) [anticuboctahedron]. Au2 has 8 Au at 2.91 to 3.08 Å and 4 Ho (1 at 2.94, 1 at 2.99 and 2 at 3.02 Å) [anticuboctahedron].", "Formation energy: −0.746 eV per atom, from hcp Ho (space group P6_3/mmc) and fcc Au (space group Fm-3m).", "Magnetism: no moments. No lower state came from starting with parallel spins. Ho's 4f moment is left out, since its 4f electrons are held in the core.", "Band gap (PBEsol): none, so it is a metal. The density of states at the Fermi level, averaged over about 0.1 eV, is 0.32 per eV per atom."]}, "run_times": {"this_calculation": ["VASP, PBEsol single point, 4 runs (8 atoms): from 31 s (150 k-points, light settings) to 84 s (300 k-points) on 16 vCPUs, summing to 3.7 min.", "The learned potential PET-OMat, finite-difference Hessian to precondition DFT's relaxation, 2 runs (8 atoms): 8 to 10 s each on 4 vCPUs (AMD EPYC).", "VASP, PBEsol relaxation, 2 runs (8 atoms, 5 steps): 4.2 min (120 k-points) and 7.0 min (300 k-points) on 16 vCPUs (AMD EPYC).", "VASP, PBEsol single point with band energies (8 atoms, 300 k-points, bands at 170 k-points): 2.5 min on 16 vCPUs (AMD EPYC).", "Together these used 4.7 vCPU-hours."]}}